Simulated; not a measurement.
{"formula": "Na3GaCr2O6", "space_group": "C2/m", "property": "Bader charges", "method": {"name": "r²SCAN+U (U = 1 eV on Cr), with Bader's analysis of the density", "program": "our DFT code", "known_error": "In our tests on over 100 crystals, our DFT code's and VASP's mean charges of an element differed by 0.01 e in the median, and by about 0.3 e at most, in perchlorates, where our DFT code's match a calculation with all the electrons."}, "notes": ["A Bader charge is not an oxidation state: in a salt it's usually smaller, and in an alloy it also counts how the atoms share the space.", "Our own script averages the atoms' charges, and gives any maximum of the density on a bond between two like atoms of a non-metal or metalloid to those atoms.", "The remaining notes are on the crystal's structure and ground state.", "In our tests on oxides, the gap in r²SCAN with a U missed measured ones by 0.5 eV on average, and was about as often too wide as too narrow.", "r²SCAN+U can choose the wrong magnetic order, or give one to a crystal that really has none."], "structure": {"cell": {"a": 5.161, "b": 8.939, "c": 5.573, "beta": 107.98}, "sites": [["Na", "2a", 0, 0, 0], ["Na", "4g", 0, 0.3331, 0], ["Ga", "2d", 0, 0.5, 0.5], ["Cr", "4h", 0, 0.1667, 0.5], ["O", "4i", 0.234, 0, 0.6987], ["O", "8j", 0.2323, 0.3339, 0.6987]], "relaxed_in": "r²SCAN+U (U = 1 eV on Cr)", "starting_structure": "a calculated one from the Alexandria database"}, "values": {"mean_charges_e": {"Na": 0.86, "Ga": 1.94, "Cr": 1.83, "O": -1.36}, "mean_basin_volumes_Å3": {"Na": 7.5, "Ga": 7.1, "Cr": 7.8, "O": 12.8}}, "ground_state": {"method": "r²SCAN+U", "program": "our DFT code", "energy_above_hull_meV_per_atom": 7, "magnetic_order": "antiferromagnetic"}, "run_times": {"this_property": ["Our DFT code, r²SCAN+U single point with Bader charges (12 atoms, 7×7×7 k-mesh, spin-polarised): 34 s on 16 vCPUs (Intel Xeon)."]}}